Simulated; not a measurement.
{"formula": "V4OF11", "space_group": "C2", "property": "relaxed structure and formation energy", "method": {"name": "r²SCAN+U (U = 1 eV on V)", "program": "dft", "known_error": "On oxides and halides with a U in our tests, it missed measured formation enthalpies by 0.03 eV per atom and volumes by 1% on average. Its competing phases and elements may have used any of our builds. Put on one zero, their energies agreed within 0.13 meV per atom in nine of ten, but about one magnetic run in fifty ended in another state."}, "notes": ["The hull is built from a list of measured and predicted phases of these elements, in the same method. Most of those were relaxed by a learned potential and then loosely by DFT, which in a few left the potential's cell as it was.", "The energies of the metals with a U, and of O₂, F₂ and Cl₂, each have a shift that is fitted to measured formation enthalpies.", "In our tests on fluorides of Cr and Co, the method favoured the metal's higher valence by about 0.2 eV per metal atom, which bears on the energy above the hull.", "A label such as V1 counts that element's sites, in the structure's order.", "The formation energy is relative to V's fitted energy, O₂'s fitted energy and F₂'s fitted energy.", "In our tests on five chlorides and bromides, the gap in r²SCAN with a U was up to 1.5 eV too narrow. We have tested no fluoride, whose gap may be several eV too narrow.", "r²SCAN+U can choose the wrong magnetic order, or give one to a crystal that really has none."], "caution": "Some of these results are doubtful; see the notes after them.", "structure": {"cell": {"a": 9.373, "b": 5.129, "c": 17.105, "beta": 103.19}, "sites": [["V", "4c", 0.0466, 0, 0.1831], ["V", "4c", 0.066, 0.4912, 0.6879], ["V", "4c", 0.189, 0.9889, 0.5627], ["V", "4c", 0.1915, 0.4892, 0.0643], ["O", "4c", 0.1163, 0.0726, 0.872], ["F", "2a", 0, 0.3806, 0], ["F", "2b", 0, 0.877, 0.5], ["F", "4c", 0.0171, 0.6753, 0.777], ["F", "4c", 0.03, 0.177, 0.2791], ["F", "4c", 0.1022, 0.3063, 0.5977], ["F", "4c", 0.1051, 0.7955, 0.0986], ["F", "4c", 0.1211, 0.6027, 0.3763], ["F", "4c", 0.1534, 0.2959, 0.1537], ["F", "4c", 0.1542, 0.81, 0.6545], ["F", "4c", 0.222, 0.1731, 0.4711], ["F", "4c", 0.2258, 0.678, 0.9736], ["F", "4c", 0.2475, 0.8919, 0.2468]], "relaxed_in": "r²SCAN+U (U = 1 eV on V)", "before_relaxation": {"source": "a calculated one from the Materials Project", "space_group": "C2", "cell": {"a": 9.358, "b": 5.09, "c": 17.046, "beta": 103.6}, "sites": [["V", "4c", 0.0461, 0, 0.1827], ["V", "4c", 0.067, 0.4918, 0.6883], ["V", "4c", 0.1893, 0.9897, 0.5627], ["V", "4c", 0.1931, 0.4933, 0.0647], ["O", "4c", 0.1227, 0.0774, 0.8742], ["F", "2a", 0, 0.3833, 0], ["F", "2b", 0, 0.8714, 0.5], ["F", "4c", 0.0248, 0.6756, 0.7795], ["F", "4c", 0.0276, 0.1823, 0.2798], ["F", "4c", 0.0991, 0.3066, 0.5961], ["F", "4c", 0.1003, 0.801, 0.0953], ["F", "4c", 0.1235, 0.611, 0.3752], ["F", "4c", 0.1503, 0.3033, 0.1543], ["F", "4c", 0.1545, 0.8074, 0.6552], ["F", "4c", 0.221, 0.1711, 0.4701], ["F", "4c", 0.2249, 0.6774, 0.9723], ["F", "4c", 0.242, 0.888, 0.2466]]}}, "values": {"formation_energy_eV_per_atom": -3.114, "energy_above_hull_meV_per_atom": 2, "band_gap_eV": 0.86, "density_g_per_cm3": 3.56, "volume_Å3_per_atom": 12.51, "magnetic_order": "ferrimagnetic", "kind_of_order_is_decided_in_this_method": false, "net_moment_μB_per_formula_unit": 1.0, "dimensions_of_bonding": 3, "is_polar": true, "nearest_neighbours_Å": {"V–O": 1.64, "V–F": 1.91}, "neighbours": {"V1": "1 O at 1.64 Å and 5 F at 1.91 to 2.03 Å [VOF₅ octahedron, uneven bonds, angles 82 to 98°]", "V2 and V3": "6 F at 1.91 to 1.99 Å [VF₆ octahedron]", "V4": "5 F (3 at 1.92, 1 at 1.95 and 1 at 1.96 Å) and 1 O at 1.93 Å [VF₅O octahedron]", "O": "2 V at 1.64 and 1.93 Å (154° apart)", "F1, F2, F3, F4, F5, F6, F7, F8, F9, F10, F11 and F12": "2 V at 1.91 to 2.03 Å (139 to 151° apart)"}, "shortest_distances_of_other_pairs_Å": {"V–V": 3.48}, "lowest_mixture_of_other_formulas": [{"formula": "VF3", "space_group": "R-3c", "share_of_atoms": 0.5, "formation_energy_eV_per_atom": -3.192}, {"formula": "V2OF5", "space_group": "C2", "share_of_atoms": 0.5, "formation_energy_eV_per_atom": -3.04, "structure_is_from": "the Materials Project"}], "energy_above_that_mixture_meV_per_atom": 2}, "notes_on_the_results": {"notes": ["DFT reaches this structure both by itself and after a learned potential has taken the relaxation's first steps. No distortion of lower symmetry was looked for, except any that an order of spins or orbitals brings, so the crystal may be unstable against one.", "Through their 1 O and 5 F, V1 and V4 each share corners with 6 V (V–O/F–V 139 to 154°). Through their 6 F, V2 and V3 each share corners with 6 V (V–F–V 139 to 149°).", "Another structure of this formula, one from the Materials Project in space group P1, lies 3 meV per atom below the crystal, which counts as a tie, and has nearly the same volume.", "The magnetic order is undecided, since the lowest states are too close to rank with confidence.", "The gap depends on the order: in r²SCAN+U and on the same k-points, another state, with opposed spins and no net moment, has a gap that is 0.18 eV wider.", "Occupations of the d shells' natural orbitals, out of 1 for each spin, with U = 1 eV on V: V1, majority 0.98, 0.37, 0.34, 0.29, 0.19 and minority 0.28, 0.19, 0.18, 0.17, 0.08; V2, majority 0.98 × 2, 0.21, 0.17, 0.13 and minority 0.18, 0.16, 0.09, 0.07, 0.06; V3, majority 0.98 × 2, 0.21, 0.18, 0.14 and minority 0.18, 0.16, 0.09, 0.07, 0.06; V4, majority 0.95, 0.94, 0.21 × 2, 0.14 and minority 0.19, 0.18, 0.09, 0.08, 0.07.", "The electrons with a U may settle in several states, and this is the lowest that a search found in this cell.", "Whether the band gap is direct is left open, since the calculated cell is nearly 4 copies of a smaller one, whose bands it folds together."]}, "run_times": {"relaxation_and_ground_state": ["The learned potential PET-OMat, first guess at the structure, which DFT may not use (32 atoms): 18 s on 4 vCPUs (AMD EPYC).", "r²SCAN+U single point, 70 runs: from 16 s (32 atoms, 24 k-points, spin-polarised) to 5.8 min (64 atoms, 60 k-points, spin-polarised) on 16 vCPUs, summing to 1.9 h.", "r²SCAN+U single point, 2 runs (32 atoms, 15 k-points, spin-polarised, light settings): 29 to 80 s each on 4 vCPUs (Intel Xeon).", "r²SCAN+U search for the lowest filling of the orbitals, 3 runs (32 atoms, 9 k-points, spin-polarised, light settings): 7.7 to 22 min each on 4 vCPUs (Intel Xeon), summing to 37 min.", "r²SCAN+U relaxation, 8 runs (spin-polarised): from 51 s (32 atoms, 54 k-points, 2 steps) to 5.5 min (32 atoms, 48 k-points, 12 steps) on 16 vCPUs, summing to 18 min.", "r²SCAN+U single point with band energies, 2 runs (32 atoms, 120 k-points, spin-polarised): 65 s (bands at 11 k-points) and 74 s (bands at 102 k-points) on 16 vCPUs.", "Together these used 39 vCPU-hours."]}}